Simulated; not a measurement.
{"material": "Be(0001) on YB₆(111) (calcium hexaboride structure)", "family": "metal films on borides", "design": {"metal": "Be(0001)", "substrate": "YB6(111)"}, "interface": "Be(0001) on YB₆(111) (calcium hexaboride structure)", "metal_structure": "hcp", "model": "A clean film on a clean face, at 0 K. It is strained to a common cell with at least six of its atoms to a layer, and never to a smaller one or a multiple of that, even where the two lattices match, so it usually meets the face at many different sites. The work of adhesion is the work to part them, or twice the metal's surface energy if that is less. The contact angle follows from it by the Young–Dupré equation.", "method": "r²SCAN+rVV10 with PAW at 450 eV, in the DFT code. The learned potential PET-MAD searched for the face's reconstruction and the film's placing, and DFT relaxed the lowest that it found, with the ceramic's lower half held and the film's outer layers rigid. There is no dipole correction. Each material's crystal and surface energy, and an insulator's band edges, were calculated once beforehand, and aren't among this design's timed runs.", "check_against_measurements": {"summary": "The work of adhesion was compared with published wetting, mostly read at second hand (Samsonov 1973, Passerone 2006 and 2007, and others). Nearly all is of liquid drops, whose works were divided by 0.78, the median ratio of the liquids' measured tensions to the calculated surface energies. On 18 pairs, changes were 1.21 J/m² off, against 1.36 for predicting none. All 18 were calculated to wet fully, though 13 were measured at over 90°, perhaps on oxidised faces. Each value is then twice the metal's surface energy, whatever the substrate. With one disputed pair, Cu on TiB₂, the method is no better than predicting no change. The height is unchecked. Those pairs are all on TiB₂, ZrB₂ and HfB₂, so the other borides are unchecked, as are films of Sb, Bi and compounds.", "properties": {"work of adhesion": {"bar": "missed, with an error in a change of 1.21 J/m² where at most 0.45 was allowed, and 55% of signs right where 80% were needed", "least_change_taken_as_resolved": "1.3 J/m²"}}}, "known_limit": "The work to part is the strained film's, while the metal's surface energy is the unstrained one. The contact angle, the cap on the work of adhesion and any interface energy therefore mix the two, and may be biased where the strain changes the film's area by over 5%, as it does in this cell. The size of that bias wasn't calculated.", "caution": "Some of these results are doubtful; see the notes after them.", "work_of_adhesion_J_per_m2": 2.46, "work_to_part_J_per_m2": 2.46, "work_to_part_before_sides_relax_J_per_m2": 3.28, "work_to_part_by_PET_MAD_J_per_m2": 2.1, "given_back_as_sides_relax_J_per_m2": {"film": 0.23, "ceramic": 0.59}, "contact_angle_degrees": 77, "metal_surface_energy_J_per_m2": 1.99, "ceramic_surface_energy_mean_of_both_faces_J_per_m2": 1.6, "first_layer_above_highest_ceramic_atom_angstrom": 1.64, "first_layer_to_nearest_ceramic_atom": {"Be–B": {"least_angstrom": 1.94, "mean_angstrom": 2.24, "film_atoms": 7, "film_atoms_near_the_least": 6, "near_means_within_angstrom": 0.35}, "Be–Y": {"least_angstrom": 2.65, "mean_angstrom": 3.1, "film_atoms": 7, "film_atoms_near_the_least": 1, "near_means_within_angstrom": 0.35}}, "in_the_top_angstrom_of_a_cell_of_the_bare_face": "6 B and 1 Y", "area_angstrom2": 28.9, "film_principal_strains": [-0.034, -0.034], "angle_as_laid_between_film_shortest_in_plane_bond_and_face_shortest_repeat_degrees": 19.1, "k_mesh": [5, 5, 1], "crystals": ["YB₆ is indexed in Pm-3m, with a = 4.084 Å, as DFT relaxed it. It started from the Materials Project's entry mp-2203, which PET-MAD relaxed first."], "structure_relaxed_by_PET_MAD": {"cell_angstrom": [[2.888, 5.002, 0.0], [-5.776, 0.0, 0.0], [0.0, 0.0, 26.1]], "elements": ["B", "B", "B", "Y", "B", "B", "B", "B", "B", "B", "Y", "B", "B", "B", "B", "B", "B", "Y", "B", "B", "B", "B", "B", "B", "Y", "B", "B", "B", "Be", "Be", "Be", "Be", "Be", "Be", "Be", "Be", "Be", "Be", "Be", "Be", "Be", "Be", "Be", "Be", "Be", "Be", "Be", "Be", "Be", "Be", "Be", "Be", "Be", "Be", "Be", "Be"], "positions_angstrom": [[-2.084, 4.54, 5.501], [2.086, 4.538, 5.502], [0.0, 0.928, 5.5], [-2.89, 1.671, 6.113], [-0.861, 3.833, 6.274], [0.862, 3.832, 6.275], [0.0, 2.34, 6.273], [0.869, 2.832, 7.724], [-0.87, 2.833, 7.724], [0.0, 4.338, 7.724], [0.0, 0.007, 8.303], [-3.758, 2.17, 8.683], [-2.018, 2.17, 8.683], [-2.888, 0.663, 8.683], [-1.996, 1.202, 10.105], [-3.739, 1.13, 10.105], [-2.929, 2.676, 10.104], [0.004, 3.349, 10.992], [-0.839, 0.562, 11.074], [-4.874, 0.452, 11.074], [-2.951, 4.0, 11.072], [-2.068, 4.401, 12.51], [1.956, 4.6, 12.512], [0.116, 1.016, 12.51], [-2.889, 1.68, 12.839], [-0.971, 3.663, 13.559], [0.768, 4.016, 13.56], [0.205, 2.335, 13.56], [-6.174, 4.615, 15.136], [-2.427, 3.801, 15.084], [-4.16, 5.202, 15.08], [-0.002, 6.67, 15.437], [-2.081, 6.003, 15.08], [-3.801, 7.35, 15.132], [-4.469, 3.04, 15.136], [-4.967, 4.292, 17.008], [-7.017, 3.556, 17.006], [-2.892, 5.001, 16.915], [-4.525, 6.414, 17.023], [-0.852, 5.708, 17.022], [-2.467, 7.153, 17.007], [-3.301, 2.88, 17.025], [-6.196, 4.522, 18.815], [-2.483, 3.807, 18.815], [-4.133, 5.237, 18.815], [-0.007, 6.666, 18.815], [-2.07, 5.951, 18.815], [-3.72, 7.38, 18.815], [-4.546, 3.093, 18.815], [-4.958, 4.284, 20.6], [-7.021, 3.569, 20.6], [-2.895, 4.998, 20.6], [-4.546, 6.428, 20.6], [-0.832, 5.713, 20.6], [-2.483, 7.142, 20.6], [-3.308, 2.855, 20.6]]}, "structure_relaxed_by_DFT": {"cell_angstrom": [[2.888, 5.002, 0.0], [-5.776, 0.0, 0.0], [0.0, 0.0, 26.1]], "elements": ["B", "B", "B", "Y", "B", "B", "B", "B", "B", "B", "Y", "B", "B", "B", "B", "B", "B", "Y", "B", "B", "B", "B", "B", "B", "Y", "B", "B", "B", "Be", "Be", "Be", "Be", "Be", "Be", "Be", "Be", "Be", "Be", "Be", "Be", "Be", "Be", "Be", "Be", "Be", "Be", "Be", "Be", "Be", "Be", "Be", "Be", "Be", "Be", "Be", "Be"], "positions_angstrom": [[-2.084, 4.54, 5.501], [2.086, 4.538, 5.502], [0.0, 0.928, 5.5], [-2.89, 1.671, 6.113], [-0.861, 3.833, 6.274], [0.862, 3.832, 6.275], [0.0, 2.34, 6.273], [0.869, 2.832, 7.724], [-0.87, 2.833, 7.724], [0.0, 4.338, 7.724], [0.0, 0.007, 8.303], [-3.758, 2.17, 8.683], [-2.018, 2.17, 8.683], [-2.888, 0.663, 8.683], [-1.994, 1.202, 10.106], [-3.738, 1.127, 10.106], [-2.93, 2.676, 10.106], [0.002, 3.337, 10.464], [-0.832, 0.562, 11.066], [-4.872, 0.441, 11.067], [-2.957, 4.0, 11.066], [-2.069, 4.393, 12.5], [1.951, 4.598, 12.499], [0.119, 1.014, 12.501], [-2.888, 1.665, 12.809], [-0.963, 3.66, 13.555], [0.763, 4.008, 13.554], [0.201, 2.338, 13.555], [-6.174, 4.619, 15.142], [-2.413, 3.812, 15.168], [-4.156, 5.19, 15.168], [0.002, 6.671, 15.456], [-2.091, 6.01, 15.168], [-3.798, 7.352, 15.144], [-4.465, 3.04, 15.142], [-4.967, 4.291, 17.07], [-7.004, 3.559, 17.07], [-2.886, 5.004, 16.994], [-4.521, 6.42, 17.082], [-0.842, 5.712, 17.082], [-2.463, 7.162, 17.07], [-3.294, 2.88, 17.081], [-6.185, 4.528, 18.908], [-2.472, 3.814, 18.908], [-4.122, 5.243, 18.908], [0.003, 6.672, 18.908], [-2.06, 5.958, 18.908], [-3.71, 7.387, 18.908], [-4.535, 3.099, 18.908], [-4.948, 4.29, 20.693], [-7.01, 3.576, 20.693], [-2.885, 5.005, 20.693], [-4.535, 6.434, 20.693], [-0.822, 5.72, 20.693], [-2.472, 7.149, 20.693], [-3.297, 2.861, 20.693]]}, "notes_on_the_results": {"warnings": ["The ceramic's top, from which the height is taken, is at its highest B, and 0.27 Å above the bare face's. Of the atoms in its outer 1 Å, 3 of 6 B have risen by 0.27 Å and 1 of 1 Y has risen by 0.14 Å. The rest have kept their heights within 0.1 Å."]}, "run_times": ["search of a film's placings with PET-MAD (56 atoms): 46 s on 16 vCPUs (AMD EPYC).", "r²SCAN+rVV10 relaxation of a slab, 5 runs (28 to 56 atoms): 32 to 200 s each on 16 vCPUs (AMD EPYC, Intel Xeon)."]}